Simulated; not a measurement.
{"formula": "CsMoHP2O9", "space_group": "P2_1/c", "property": "spin–orbit splittings at the band edges", "method": {"name": "r²SCAN with spin–orbit coupling", "program": "dft", "known_error": "In our tests on 11 semiconductors with no atom heavier than tellurium, r²SCAN's split-off energies were typically 5% under the measured ones (in Carrier and Wei, arXiv:cond-mat/0403409), while its gaps are usually too narrow, and its spin splittings have had only one test against measurement (Sakano et al., arXiv:1205.3005)."}, "notes": ["The bands, and so the gap, were made self-consistent with spin–orbit coupling, with no atom moved.", "The crystal has an inversion, which with time reversal keeps every level twofold, so no band's spins are split.", "Coordinates of k are in the reciprocal axes of the conventional cell.", "The remaining notes are on the crystal's structure and ground state.", "In a wide-gap oxide of Ti, V, Nb, Ta, Mo or W, the gap in r²SCAN is typically 0 to 15% below the measured edge of absorption, by our tests."], "values": {"r²SCAN_gap_without_the_coupling_eV": 3.57, "r²SCAN_gap_with_the_coupling_eV": 3.56, "valence_top_at": "Γ", "conduction_bottom_at": "zone-boundary point k = (0.5, 0.5, −0.5)", "valence_spin_splitting_meV": 0, "valence_spin_splitting_coefficient_α_eV_Å": 0, "conduction_spin_splitting_meV": 0, "conduction_spin_splitting_coefficient_α_eV_Å": 0}, "structure": {"cell": {"a": 6.274, "b": 14.143, "c": 9.977, "beta": 99.82}, "sites": [["Cs", "4e", 0.1939, 0.1627, 0.3535], ["Mo", "4e", 0.2992, 0.044, 0.724], ["H", "4e", 0.3019, 0.7331, 0.8839], ["P", "4e", 0.1826, 0.5952, 0.7036], ["P", "4e", 0.3919, 0.628, 0.4748], ["O", "4e", 0.0141, 0.0333, 0.785], ["O", "4e", 0.1738, 0.6937, 0.7547], ["O", "4e", 0.1882, 0.5963, 0.5438], ["O", "4e", 0.2384, 0.5174, 0.0765], ["O", "4e", 0.2653, 0.1584, 0.6714], ["O", "4e", 0.3501, 0.5886, 0.3329], ["O", "4e", 0.3814, 0.5378, 0.7702], ["O", "4e", 0.4051, 0.0973, 0.9331], ["O", "4e", 0.3874, 0.7378, 0.4702]], "relaxed_in": "r²SCAN", "starting_structure": "a measured one from the Crystallography Open Database"}, "ground_state": {"method": "r²SCAN", "program": "dft", "energy_above_hull_meV_per_atom": 0, "magnetic_order": "none"}, "notes_on_the_results": {"notes": ["Without the coupling, neither edge is a threefold level that lies clear of the other bands, so no split-off energy is given."]}, "run_times": {"this_property": ["r²SCAN+SOC single point with band energies (56 atoms, 12 k-points, with a search for the band edges over many further k-points): 52 s on 16 vCPUs (AMD EPYC)."]}}